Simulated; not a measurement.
{"formula": "Pu2NI3", "space_group": "C2/m", "property": "effective masses", "method": {"name": "r²SCAN+rVV10 without spin–orbit coupling or phonons, as the bare bands' conductivity masses, averaged over each edge's carriers at 300 K", "program": "The DFT code and BoltzTraP2 26.3.1"}, "notes": ["A carrier's mass is the harmonic mean over directions.", "The distance to the next band is the least at one k-point, among the states within 0.1 eV of the edge.", "A density-of-states mass is that of one band with both spins which would hold as many carriers.", "The moments are held in their order, which a real crystal may have lost at 300 K. Another order, even of nearly the same energy, can halve or double a heavy mass.", "In reality an actinide's 5f bands are much changed by spin–orbit coupling and by correlation, which are left out, so the figures for any edge that is made of them are only a rough guide.", "Coordinates of k are in the reciprocal axes of the conventional cell.", "The remaining notes are on the crystal's structure and ground state.", "A partly filled 5f shell has several states in r²SCAN, and a calculation can end in one that is up to 0.1 eV per atom above the lowest, with another gap and another ranking of the magnetic orders.", "r²SCAN puts the filled 5f levels of plutonium too high and the empty ones too low, so the real gap may be much wider than r²SCAN's, as it was by 1.5 to 2 eV in our tests of three dioxides.", "The ground state's two gaps alone don't show whether spin–orbit coupling has inverted the bands.", "With spin–orbit coupling a gap in r²SCAN+rVV10 is usually too narrow, unless the bands are inverted, so it needn't be nearer the real one than the gap without.", "r²SCAN+rVV10 can choose the wrong magnetic order, or give one to a crystal that really has none."], "caution": "Some of these results are doubtful; see the notes after them.", "values": {"electron_mass_mₑ": 11, "electron_masses_by_direction_mₑ": {"along b": 4.5, "at 5° from the normal to the bc plane": 33, "at 5° from c": 49}, "electron_mass_within_layers_mₑ": 8.1, "electron_density_of_states_mass_mₑ": 7.8, "effective_density_of_conduction_states_at_300_K_per_cm3": 5.5e+20, "conduction_bottom_at": "near k = (0, 0.52, 0)", "distance_to_the_next_conduction_band_of_its_spin_eV": 0.04, "distance_to_the_conduction_bottom_of_the_other_spin_eV": 0.44, "hole_mass_mₑ": 29, "hole_masses_by_direction_mₑ": {"along b": 24, "at 4° from the normal to the bc plane": 28, "at 4° from c": 40}, "hole_mass_within_layers_mₑ": 27, "hole_density_of_states_mass_mₑ": 10, "effective_density_of_valence_states_at_300_K_per_cm3": 8.1e+20, "valence_top_at": "Γ", "distance_to_the_next_valence_band_of_its_spin_eV": 0.0, "distance_to_the_valence_top_of_the_other_spin_eV": 1.27}, "structure": {"cell": {"a": 18.662, "b": 4.027, "c": 11.816, "beta": 121.98}, "sites": [["Pu", "4i", 0.074, 0, 0.456], ["Pu", "4i", 0.3741, 0, 0.2283], ["N", "4i", 0.0691, 0, 0.6448], ["I", "4i", 0.1633, 0, 0.0128], ["I", "4i", 0.276, 0, 0.3816], ["I", "4i", 0.4529, 0, 0.7702]], "relaxed_in": "r²SCAN+rVV10", "starting_structure": "a calculated one from the Alexandria database"}, "ground_state": {"method": "r²SCAN+rVV10", "program": "dft", "energy_above_hull_meV_per_atom": 0, "magnetic_order": "ferromagnetic", "kind_of_order_is_decided_in_this_method": false}, "notes_on_the_results": {"notes": ["Spin–orbit coupling, which is left out, takes much of r²SCAN+rVV10's gap, so the real masses may be far from these, and even several times lighter.", "HSE06 puts the conduction bottom at zone-boundary point k = (1, 0, 0), so the electrons' masses may differ from these.", "HSE06 puts the valence top near k = (1, 0.33, 0), so the holes' masses may differ from these.", "The gap of these bands, 0.36 eV, is well under HSE06's, 1.20, so their edges may be other states than the real ones, or have other shapes.", "A check of the slopes at some points suggests that the interpolation makes the holes about 8% too heavy.", "The remaining notes are on the crystal's structure and ground state.", "The ground state's moments on plutonium are the spins alone, without the orbital moments that spin–orbit coupling brings. The real moments on plutonium, and their order, may be quite different, or they may vanish.", "The magnetic order is undecided, since the lowest states are too close to rank with confidence."], "on_the_method": {"known_error": "We have no test on magnets or on bands as narrow as its electrons' and holes', whose masses depend strongly on the functional, and whose real carriers often hop as small polarons."}}, "run_times": {"this_property": ["r²SCAN+rVV10 single point with band energies, 6 runs (12 atoms, 108 k-points, spin-polarised): from 3.7 min (bands at 43 k-points) to 8.3 min (bands at 320 k-points) on 16 vCPUs (Intel Xeon), summing to 31 min.", "BoltzTraP2, band interpolation and Boltzmann transport (12 atoms, 16 bands, 319 irreducible k-points): 5 s on 4 vCPUs (AMD EPYC).", "Together these used 8.3 vCPU-hours."]}}